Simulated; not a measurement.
{"formula": "CaNbO3", "space_group": "Pnma", "property": "electron–phonon coupling and superconductivity", "method": {"name": "Harmonic phonons and their coupling to the electrons by linear response in r²SCAN, without spin–orbit coupling, and then the isotropic Eliashberg equations, with an assumed μ* of 0.13, the conventional value (arXiv:cond-mat/9604124), which we take at the phonons' root mean square energy", "program": "dft", "known_error": "In our tests on 39 superconductors it gave 0.3 to 5.5 times the measured transition temperature, and typically 1.3 times, on 20 its λ was typically 1.5 times the value inferred from experiment, and a few metals that hardly superconduct, or don't, got transitions of up to 12 K."}, "notes": ["The mesh of phonons stands for a supercell 14 Å wide. The electrons' smearing of 0.4 eV, with which the phonons were calculated, can hide a weak charge-density wave. For the sums over the Fermi surface, the phonons and their coupling were interpolated onto a much denser mesh.", "A transition temperature of zero means that none was found down to 0.1 K.", "Our own script gets the gap at 0 K, which is Δ and not 2Δ, from the isotropic transition by Mitrović's fit, the coherence length from that gap, and the penetration depth from λ and the plasma energy, as means over directions for a crystal without defects."], "caution": "Some of these results are doubtful; see the notes after them.", "structure": {"cell": {"a": 5.649, "b": 7.874, "c": 5.497}, "sites": [["Ca", "4c", 0.0514, 0.25, 0.4906], ["Nb", "4a", 0, 0, 0], ["O", "4c", 0.4748, 0.25, 0.5845], ["O", "8d", 0.2044, 0.5444, 0.7001]], "relaxed_in": "r²SCAN", "starting_structure": "a calculated one from the Materials Project"}, "values": {"electron_phonon_coupling_lambda": 0.35, "lambda_by_the_element_that_moves": {"Ca": 0.07, "Nb": 0.07, "O": 0.21}, "three_lowest_branches_share_of_lambda_percent": 6, "most_strongly_coupled_share_of_the_zone_that_gives_half_of_lambda_percent": 43, "superconducting_temperature_K": 0.16, "superconducting_temperature_at_other_mu_star_K": {"0.10": 0.55, "0.16": 0}, "superconducting_temperature_anisotropic_K": 0.19, "superconducting_temperature_by_mcmillans_formula_K": 0.19, "superconducting_temperature_by_allen_and_dynes_formula_K": 0.19, "superconducting_gap_meV": 0.024, "london_penetration_depth_nm": 56, "coherence_length_nm": 3200, "sommerfeld_coefficient_with_phonon_enhancement_mJ_per_K2_per_mol_of_formula_units": 5.1, "states_of_both_spins_at_fermi_level_per_eV_per_atom": 0.32, "plasma_energy_eV": 4.1, "root_mean_square_fermi_speed_1e6_m_per_s": 0.49, "coupling_weighted_logarithmic_mean_phonon_energy_meV": 34, "coupling_weighted_root_mean_square_phonon_energy_meV": 44, "lambda_times_mean_square_phonon_energy_meV2": 650, "phonon_energy_below_which_half_of_lambda_lies_meV": 37, "highest_phonon_energy_meV": 85}, "ground_state": {"method": "r²SCAN", "program": "dft", "energy_above_hull_meV_per_atom": 62, "magnetic_order": "none"}, "notes_on_the_results": {"notes": ["The anisotropic transition temperature is from equations that let the gap vary over the Fermi surface, and follow the density of states away from the Fermi level. At a quarter of that temperature, the middle 90% of the states at the Fermi level have gaps of 0.023 to 0.035 meV, a spread of 41% of their mean. With a transition under 1 K, that spread is unsure, and isn't among the values.", "With an eighth of the points on the mesh for the Fermi surface, λ comes out 2% lower, and the transition within 0.1 K. The full mesh's density of states is within 3% of the converged one. The phonons' own mesh wasn't refined. At q = (0, 0.5, 0), q = (0, 0.5, 0.5), q = (0.5, 0.5, 0) and q = (0.5, 0.5, 0.5) in the reciprocal axes of the cell that is given, where a distortion would double the primitive cell, the phonons are merely interpolated, so an instability there could be missed."]}, "run_times": {"this_property": ["r²SCAN single point, 2 runs (20 atoms): 7 s (36 k-points) and 20 s (350 k-points) on 4 vCPUs.", "r²SCAN relaxation (20 atoms, 150 k-points, 3 steps): 35 s on 4 vCPUs (Intel Xeon Platinum 8375C).", "r²SCAN DFPT electron–phonon coupling with its ground state, Boltzmann resistivity and Eliashberg equations (20 atoms, 64 k-points, 8-point q-mesh, 1,728-point fine k- and q-mesh): 86 min on 60 vCPUs (Intel Xeon).", "Together these used 86 vCPU-hours."]}}